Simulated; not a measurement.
{"formula": "Cu2ZnSiSe4", "space_group": "Pmn2_1", "property": "electronic permittivity and Born charges", "method": {"name": "HSE06 perturbation theory, with the ions held, on the structure from r²SCAN", "program": "dft", "known_error": "In our tests of HSE06 on 19 crystals without moments, the electronic permittivity was typically 2% from the measured one, and at worst 35% too low."}, "notes": ["The structure's stability wasn't tested in HSE06.", "The remaining notes are on the crystal's structure and ground state.", "r²SCAN puts Cu's and Ag's filled d levels too high, so such a compound's gap is typically 0.6 to 1.1 eV too narrow, and can close."], "caution": "Some of these results are doubtful; see the notes after them.", "structure": {"cell": {"a": 7.738, "b": 6.772, "c": 6.452}, "sites": [["Cu", "4b", 0.2478, 0.1732, 0], ["Zn", "2a", 0, 0.3484, 0.4899], ["Si", "2a", 0, 0.6688, 0.99], ["Se", "2a", 0, 0.3494, 0.8726], ["Se", "2a", 0, 0.6813, 0.3472], ["Se", "4b", 0.2399, 0.8369, 0.8704]], "relaxed_in": "r²SCAN", "starting_structure": "a calculated one from the Materials Project"}, "values": {"electronic_permittivity": null, "refractive_index": null, "principal_refractive_indices": null, "birefringence": null, "reflectance_below_the_gap": null, "electronic_polarisability_Å3_per_formula_unit": null, "electronic_permittivity_tensor": null, "born_charges_e": null}, "ground_state": {"method": "r²SCAN", "program": "dft", "energy_above_hull_meV_per_atom": 4, "magnetic_order": "none"}, "notes_on_the_results": {"notes": ["The numbers that follow are only as calculated, and are too unsure to count as results. The response to a field didn't converge with the k-points of our usual mesh, and no finer one was run.", "Electronic permittivity ε∞, with the ions held: 6.68 along a, 6.89 along b and 7.01 along c, with a mean of 6.86. Well below the gap and above the vibrations, the mean gives a refractive index of 2.619, and the birefringence is 0.063.", "Born charges in e, as means over directions: Cu +0.82, Zn +2.13 (principal values +1.81, +2.23 and +2.35), Si +2.54, Se1 −1.59 (principal values −2.35, −1.47 and −0.94), Se2 −1.56 (principal values −2.33, −1.39 and −0.96), Se3 −1.58 (principal values −2.29, −1.36 and −1.09).", "Where the gap without exact exchange is narrow or closed, as it is here, HSE06's electronic permittivity can be far off."]}, "run_times": {"this_property": ["HSE06 single point (16 atoms, 36 k-points): 3.2 min on 16 vCPUs (AMD EPYC).", "HSE06 DFPT permittivity and Born charges with their ground state (16 atoms, 36 k-points): 4.1 h on 16 vCPUs (AMD EPYC).", "Together these used 66 vCPU-hours."]}}